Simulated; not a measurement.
{"formula": "K2PtTeS", "space_group": "Imm2", "property": "relaxed structure and formation energy", "method": {"name": "r²SCAN+rVV10", "program": "our DFT code"}, "notes": ["A learned potential took the relaxation's first steps, and DFT finished it. No distortion of lower symmetry was looked for, except any that an order of spins or orbitals brings, so the crystal may be unstable against one.", "The values with spin–orbit coupling rest on a further run, with no atom moved. All the others leave it out. In our tests on six compounds, our DFT code and VASP differed by 0.01 eV per atom on average in the coupling's effect on the formation energy.", "The hull is built from a list of measured and predicted phases of these elements, in the same method. Most of those were relaxed by a learned potential and then loosely by DFT, which in a few left the potential's cell as it was.", "In our tests the cohesive energies of 22 transition metals missed by 0.4 eV per atom on average, and a compound carries its elements' errors in proportion.", "The formation energy is relative to bcc K, fcc Pt, trigonal Te and orthorhombic S₈.", "Our list of phases has no other structure of this formula, so none was compared.", "The gap in r²SCAN+rVV10 is typically 20 to 30% too narrow, by our tests.", "With spin–orbit coupling a gap in r²SCAN+rVV10 is usually too narrow, so it needn't be nearer the real one than the gap without."], "values": {"formation_energy_eV_per_atom": -0.982, "energy_above_hull_meV_per_atom": 43, "cohesive_energy_eV_per_atom": 3.69, "band_gap_eV": 1.23, "gap_is_direct": false, "least_direct_gap_eV": 1.81, "density_g_per_cm3": 5.19, "volume_Å3_per_atom": 27.73, "magnetic_order": "none", "formation_energy_with_spin_orbit_eV_per_atom": -0.964, "band_gap_with_spin_orbit_eV": 1.11, "least_direct_gap_with_spin_orbit_eV": 1.58, "dimensions_of_bonding": 3, "is_polar": true, "nearest_neighbours_Å": {"Pt–S": 2.41, "Pt–Te": 2.61, "K–S": 3.26}, "neighbours": {"K": "3 S (2 at 3.26 and 1 at 3.55 Å) and 3 Te (1 at 3.33 and 2 at 3.54 Å)", "Pt": "2 S at 2.41 Å and 2 Te at 2.61 Å [PtS₂Te₂ square, angles 82 to 103°]", "Te": "2 Pt at 2.61 Å (92° apart) and 6 K (2 at 3.33 and 4 at 3.54 Å)", "S": "2 Pt at 2.41 Å (103° apart) and 6 K (4 at 3.26 and 2 at 3.55 Å)"}, "shortest_distances_of_other_pairs_Å": {"K–Pt": 3.57, "K–K": 3.77, "Pt–Pt": 3.77}, "lowest_mixture_of_other_formulas": [{"formula": "K2PtS2", "space_group": "Immm", "share_of_atoms": 0.5, "formation_energy_eV_per_atom": -1.117, "structure_is_from": "the Materials Project"}, {"formula": "K2PtTe2", "space_group": "Immm", "share_of_atoms": 0.5, "formation_energy_eV_per_atom": -0.933, "structure_is_from": "the Materials Project"}], "energy_above_that_mixture_meV_per_atom": 43}, "structure": {"cell": {"a": 3.77, "b": 9.847, "c": 7.469}, "sites": [["K", "4d", 0, 0.1945, 0], ["Pt", "2a", 0, 0, 0.4496], ["Te", "2b", 0, 0.5, 0.1914], ["S", "2b", 0, 0.5, 0.748]], "relaxed_in": "r²SCAN+rVV10", "before_relaxation": {"source": "a calculated one from the Open Quantum Materials Database", "space_group": "Imm2", "cell": {"a": 3.818, "b": 10.12, "c": 7.504}, "sites": [["K", "4d", 0, 0.1968, 0], ["Pt", "2a", 0, 0, 0.4486], ["Te", "2b", 0, 0.5, 0.1899], ["S", "2b", 0, 0.5, 0.7477]]}}, "notes_on_the_results": {"notes": ["Through its 2 Te and 2 S, Pt shares edges with 2 Pt. That count leaves out K.", "No moments survive from a start with parallel spins.", "The band gap is indirect, from the zone-boundary point k = (0, 1, 0) to a point near k = (0.26, 0, 0.5). The least direct gap lies at a point near k = (0.23, 0, 0.51). Here k is in the reciprocal axes of the conventional cell."], "on_the_method": {"known_error": "On compounds with a large volume per atom in our tests, it missed measured formation enthalpies by 0.06 eV per atom and volumes by 1.7% on average. Its competing phases and elements may have used any of our builds. Put on one zero, their energies agreed within 0.13 meV per atom in nine of ten, but about one magnetic run in fifty ended in another state."}}, "run_times": {"relaxation_and_ground_state": ["The learned potential PET-MAD, first guess at the structure, which DFT may not use (5 atoms): 7 s on 4 vCPUs (Intel Xeon).", "Our DFT code, r²SCAN+rVV10 single point, 3 runs (5 atoms): from 6 s (48 k-points) to 13 s (288 k-points) on 4 vCPUs (Intel Xeon), summing to 30 s.", "Our DFT code, r²SCAN+rVV10 relaxation (5 atoms, 72 k-points, 5 steps): 10 s on 4 vCPUs (Intel Xeon).", "Our DFT code, r²SCAN+rVV10 single point with band energies, 3 runs (5 atoms, 72 k-points): from 9 s (bands at 54 k-points) to 19 s (bands at 102 k-points) on 4 vCPUs (Intel Xeon), summing to 39 s.", "Our DFT code, r²SCAN+rVV10+SOC single point with band energies (5 atoms, 48 k-points, bands at 13 k-points): 13 s on 4 vCPUs (Intel Xeon).", "Our DFT code, r²SCAN+rVV10+SOC single point with band energies (5 atoms, 48 k-points, with a search for the band edges over many further k-points): 10 s on 16 vCPUs (Intel Xeon).", "Together these used 9.3 vCPU-minutes."]}}